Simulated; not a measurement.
{"formula": "CdGaSbTe", "space_group": "R3m", "property": "lattice thermal conductivity", "of": {"temperature_K": 300}, "method": {"name": "the phonons' Boltzmann equation with three-phonon, four-phonon and isotope scattering, and wave-like tunnelling between branches, on forces from r²SCAN+rVV10", "program": "The DFT code, phono3py 4.13 and FourPhonon 1.3, with our own scripts for the force constants", "known_error": "In our test of r²SCAN near 300 K on 44 crystals that are bonded in three dimensions, it lay typically 13% above single crystals' measured values and 50% above polycrystals', and one in ten was off by a factor of 2."}, "notes": ["The crystal is taken as perfectly ordered, and any mixing of its elements on one kind of site, as in a solid solution, would usually lower the conductivity, and greatly if their masses differ widely.", "The conductivity is a mean over directions, for the perfect lattice as it is at 0 K, whether or not that survives to this temperature.", "The force constants were fitted to the forces in 150 randomly displaced supercells, with Born charges found by perturbation theory with r²SCAN.", "The strongest bonds set the cubic forces' share, which says little of a loosely held atom.", "The carriers' medians are weighted by the heat that each mode carries, and that of the free path needn't be the product of the other two. These medians follow whichever modes still carry the heat, so more scattering can raise them.", "Branches are counted from the lowest at each wavevector.", "The phonons' mesh has 3,249 wavevectors, and a listed mode's share of the heat is that of all its equivalent wavevectors together. The modes nearest Γ also stand for the longer waves that the mesh misses, so their shares, and those of the lowest frequencies, depend on the mesh. The four-phonon rates are sampled at random, so the lifetime and share of a mode that is scattered mostly that way can be far off.", "Tunnelling between branches is in the conductivity, and is left out of the shares of the heat and of the medians.", "The grains' walls are taken to scatter every phonon. The values by axis within one grain have the bulk crystal's tunnelling.", "Wavevectors q are in the reciprocal axes of the conventional cell.", "The values leave out spin–orbit coupling.", "The remaining notes are on the crystal's structure and ground state.", "The ground state's two gaps alone don't show whether spin–orbit coupling has inverted the bands.", "Without spin–orbit coupling, a narrow gap in r²SCAN+rVV10 of a compound of Sb, Te, Hg or Tl can be too wide as well as too narrow.", "With spin–orbit coupling a gap in r²SCAN+rVV10 is usually too narrow, unless the bands are inverted, so it needn't be nearer the real one than the gap without."], "values": {"conductivity_W_per_m_K": 6.9, "conductivity_by_axis_W_per_m_K": {"a": 7.4, "b": 7.4, "c": 5.9}, "isotopically_pure_conductivity_W_per_m_K": 7.0, "conductivity_in_100_nm_grains_W_per_m_K": 3.9, "conductivity_by_axis_within_one_100_nm_grain_W_per_m_K": {"a": 4.3, "b": 4.3, "c": 3.0}, "frequency_below_which_heat_is_carried_in_100_nm_grains_cm-1": {"50%": 50, "90%": 100}, "percent_of_heat_by_the_lowest_three_branches_in_100_nm_grains": 51, "lattice_thermal_diffusivity_mm2_per_s": 5.4, "isochoric_heat_capacity_MJ_per_m3_K": 1.28, "heat_carriers": {"median_free_path_nm": 53, "median_speed_km_per_s": 1.8, "median_lifetime_ps": 31, "percent_of_heat_capacity_that_carries_half_the_heat": 2.4}, "frequency_below_which_heat_is_carried_cm-1": {"50%": 38, "90%": 80}, "percent_of_heat_by_frequency_cm-1": {"0 to 20": 24, "20 to 40": 27, "40 to 60": 28, "60 to 80": 11, "80 to 100": 4, "100 to 120": 2, "over 120": 4}, "percent_of_heat_by_branch": {"1": 18, "2": 25, "3": 22, "4": 15, "5": 15, "6": 3, "7 to 12": 2}, "modes_that_carry_the_most_heat": [{"branch": 3, "at": "q = (1/19, 0, 0)", "equivalent_wavevectors": 6, "frequency_cm-1": 17, "speed_km_per_s": 3.6, "lifetime_ps": 180, "percent_of_heat": 3.6}, {"branch": 2, "at": "q = (1/19, 0, 0)", "equivalent_wavevectors": 6, "frequency_cm-1": 9, "speed_km_per_s": 1.9, "lifetime_ps": 560, "percent_of_heat": 3.2}, {"branch": 1, "at": "q = (1/19, 0, 0)", "equivalent_wavevectors": 6, "frequency_cm-1": 9, "speed_km_per_s": 1.9, "lifetime_ps": 530, "percent_of_heat": 3.0}, {"branch": 3, "at": "q = (1/19, 0, 1/3)", "equivalent_wavevectors": 6, "frequency_cm-1": 24, "speed_km_per_s": 3.6, "lifetime_ps": 91, "percent_of_heat": 1.7}, {"branch": 1, "at": "q = (1/19, 0, 1/3)", "equivalent_wavevectors": 6, "frequency_cm-1": 14, "speed_km_per_s": 2.0, "lifetime_ps": 290, "percent_of_heat": 1.7}, {"branch": 3, "at": "q = (0, 1/19, 1/3)", "equivalent_wavevectors": 6, "frequency_cm-1": 25, "speed_km_per_s": 3.6, "lifetime_ps": 84, "percent_of_heat": 1.6}, {"branch": 2, "at": "q = (0, 1/19, 1/3)", "equivalent_wavevectors": 6, "frequency_cm-1": 15, "speed_km_per_s": 2.2, "lifetime_ps": 200, "percent_of_heat": 1.4}, {"branch": 3, "at": "q = (1/19, 1/19, 1/3)", "equivalent_wavevectors": 12, "frequency_cm-1": 33, "speed_km_per_s": 3.1, "lifetime_ps": 58, "percent_of_heat": 1.3}], "heat_capacity_weighted_anharmonic_linewidth_percent_of_frequency": 1.3, "cubic_forces_at_classical_thermal_displacements_percent_of_harmonic": 20, "four_phonon_percent_of_heat_carrying_phonons_scattering": 21, "tunnelling_percent_of_conductivity": 1}, "structure": {"cell": {"a": 4.419, "c": 22.231}, "sites": [["Cd", "3a", 0, 0, 0], ["Ga", "3a", 0, 0, 0.4945], ["Sb", "3a", 0, 0, 0.1249], ["Te", "3a", 0, 0, 0.6143]], "relaxed_in": "r²SCAN+rVV10", "starting_structure": "a calculated one, made by putting other elements into a structure from the Materials Project or the Crystallography Open Database and relaxing it with the learned potential PET-OMat"}, "ground_state": {"method": "r²SCAN+rVV10", "program": "dft", "energy_above_hull_meV_per_atom": 42, "magnetic_order": "none"}, "notes_on_the_results": {"notes": ["The conductivity would be 31% higher without four-phonon scattering, and 3% lower in the relaxation-time approximation.", "Our own correction for the longest sound waves, which phono3py's mesh samples poorly, gives 9% of the conductivity.", "By the fitted force constants, the lowest optical mode at Γ is 33 cm⁻¹, moving the atoms mostly perpendicular to c, with 35% of its kinetic energy on Sb, 25% on Cd, 21% on Ga and 19% on Te; and the lowest mode of the waves that double the cell, at q = (0, 1/2, 1), is 26 cm⁻¹, moving the atoms mostly perpendicular to c, with 55% of its kinetic energy on Cd and 43% on Te. Under 40 cm⁻¹ the fit can be off by tens of cm⁻¹, and can hide a weak instability.", "A separate calculation of its harmonic spectrum, by frozen waves, found no imaginary mode at its own wavevectors."]}, "run_times": {"this_property": ["Drawing of randomly displaced supercells: 1 s on 4 vCPUs (Intel Xeon).", "r²SCAN+rVV10 single point, 13 runs: from 3 s (32 atoms, 24 k-points) to 4 s (32 atoms, 60 k-points) on one H100 GPU, summing to 46 s.", "r²SCAN+rVV10 single point, 129 runs: from 8 s (16 atoms, 48 k-points) to 60 s (32 atoms, 60 k-points) on 16 vCPUs, summing to 43 min.", "r²SCAN+rVV10 single point, 12 runs: from 25 s (16 atoms, 3×3×3 k-mesh) to 3.5 min (28 atoms, 36 k-points) on 4 vCPUs, summing to 17 min.", "r²SCAN DFPT permittivity and Born charges with their ground state (4 atoms, 338 k-points, further k-points of its own for the field's response): 3.6 min on 4 vCPUs (Intel Xeon 6975P-C).", "phono3py and FourPhonon, phonon Boltzmann transport with three-phonon scattering and randomly sampled four-phonon processes, after a fit of force constants to given forces (4 atoms, 3,249 three-phonon q-points): 2.5 min on 16 vCPUs (AMD EPYC).", "Together these used 13 vCPU-hours and 46 s of an H100."]}}